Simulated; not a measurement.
{"material": "amorphous W₃₃Te₆₇ oxide", "family": "optical oxide films and glasses", "design": {"base": "Te", "second": "W", "second_percent": 33, "third": null, "third_percent": 0, "fourth": null, "fourth_percent": 0}, "nominal_atomic_percent": {"O": 69.97, "Te": 20.12, "W": 9.91}, "method": "One cell of this glass, which learned potentials quenched from the melt and DFT then relaxed. One cell's values scatter about the glass's. Springs kept the hot anions from pairing. So fast a quench leaves more disorder than a real glass has, and the composition may really crystallise or unmix. VASP then calculated the cells in r²SCAN+rVV10 at one k-point, without spin. A cell counts as relaxed if no force is over 0.15 eV/Å. A learned potential proposes how the ions follow a strain or a field, and directions in which it slides are pinned. That can leave one cell's modulus a fifth too high. The moduli are Voigt's averages, an upper bound. Neighbours are counted within 1.32 times the cation's usual distance to its three nearest anions, and their means are over the cations. The mean bond length averages each kind of bond's median. The formation energy is from the elements' crystals and molecules, whose runs had their own cutoff and k-meshes, with no correction. The electrons' responses are plain r²SCAN's. The spectrum is of independent electrons on a finer mesh, with the empty bands raised by HSE06's shift. Tauc's line is fitted where α is 30,000 to 200,000 per cm, and no gap is given where it ends well below the cells' lowest transitions. The index is at 633 nm, from ε∞ in a finite field, with that spectrum's dispersion.", "check_against_measurements": {"summary": "Against measurements on dense films and bulk glasses of oxides and oxynitrides, this method's mean error, and its root-mean-square error in a change, were: density 1% low and 5% (45 cases); Young's modulus 18% low and 21% (29 cases); index 1% high and 3% (34 cases); dielectric constant κ 3% low and 37% (76 cases); Tauc gap 13% low and 23% (31 cases, and 1 with no value). Over amorphous materials of all sorts, they were 1% high and 2% for 50 bond lengths, and 1% high and 13% for 53 coordination numbers. No formation energy or thermal conductivity was compared.", "properties": {"density": {"bar": "met", "least_change_taken_as_resolved": "12%"}, "Young's modulus": {"bar": "missed, with an error in a change of 21% (23% among films), against a bar of 11% and 64% for predicting no change", "least_change_taken_as_resolved": "26%"}, "refractive index": {"bar": "missed, with an error in a change of 4.1% among films, against a bar of 3.5% and 19% for predicting no change", "least_change_taken_as_resolved": "7%"}, "dielectric constant κ": {"bar": "missed, with an error in a change of 37% (45% among films), against a bar of 15% and 90% for predicting no change", "least_change_taken_as_resolved": "57%"}, "Tauc gap": {"bar": "missed, with an error in a change of 23%, against a bar of 9% and 39% for predicting no change", "least_change_taken_as_resolved": "26%"}, "mean bond length": {"bar": "missed, with an error in a change of 2.7% among films, against a bar of 2% and 22% for predicting no change", "least_change_taken_as_resolved": "4%"}, "mean coordination number": {"bar": "missed, with an error in a change of 13% (15% among films), against a bar of 10% and 69% for predicting no change", "least_change_taken_as_resolved": "17%"}}}, "atoms_in_the_cell": {"O": 70, "Te": 20, "W": 10}, "density_g_per_cm3": 5.88, "youngs_modulus_gpa": 39.193, "mean_coordination": 4.533, "mean_bond_length_angstrom": 1.938, "formation_energy_ev_per_atom": -1.543, "static_dielectric_constant": 20.96, "refractive_index": 2.128, "tauc_gap_ev": 3.461, "bulk_modulus_gpa": 27.925, "shear_modulus_gpa": 15.478, "electronic_dielectric_constant": 4.252, "hse06_gap_between_levels_at_gamma_ev": 3.309, "failures": [], "structure_from_the_learned_potential": {"cubic_cell_side_angstrom": 11.587, "positions_angstrom": {"O": [[3.646, 5.656, 8.266], [7.074, 0.324, 0.982], [7.361, 2.783, 1.388], [9.074, 1.127, 10.958], [3.537, 3.054, 9.173], [4.001, 2.11, 4.684], [10.69, 11.089, 6.923], [3.008, 1.53, 7.184], [0.328, 9.82, 0.663], [9.126, 3.023, 6.167], [6.98, 7.698, 5.461], [3.994, 0.381, 1.462], [9.649, 4.873, 1.699], [10.322, 9.498, 9.2], [4.986, 5.235, 11.387], [1.274, 7.687, 10.748], [9.88, 8.704, 5.7], [3.719, 10.953, 4.204], [8.04, 1.0, 3.319], [4.384, 7.426, 10.129], [10.179, 4.826, 8.152], [11.272, 6.302, 5.744], [4.675, 5.228, 4.656], [6.874, 7.497, 2.76], [0.953, 2.962, 4.221], [1.131, 4.294, 7.607], [4.561, 8.506, 4.625], [5.855, 4.008, 7.598], [7.199, 10.115, 4.284], [2.22, 1.704, 11.05], [8.059, 10.294, 10.569], [3.085, 7.01, 0.949], [2.939, 9.681, 0.003], [0.477, 4.415, 10.216], [4.485, 8.209, 7.457], [2.567, 11.466, 9.267], [2.069, 4.931, 5.421], [8.924, 7.413, 1.057], [2.58, 7.107, 3.961], [0.153, 10.453, 3.42], [9.281, 10.822, 1.536], [0.728, 8.845, 7.36], [6.921, 3.691, 10.458], [9.483, 4.011, 10.773], [4.993, 10.522, 8.697], [0.709, 7.921, 2.183], [10.499, 6.57, 10.257], [7.846, 10.724, 8.092], [7.487, 5.049, 3.702], [9.614, 7.609, 7.846], [0.01, 2.962, 1.006], [0.472, 5.673, 1.006], [7.93, 6.01, 9.409], [5.54, 10.111, 11.514], [4.815, 2.584, 0.192], [6.674, 1.117, 9.61], [1.619, 0.424, 5.188], [7.139, 5.385, 1.081], [8.423, 0.398, 5.876], [2.691, 4.317, 0.676], [2.912, 9.317, 2.371], [9.418, 6.894, 3.659], [3.097, 10.352, 6.626], [11.565, 2.126, 6.761], [9.28, 1.359, 8.354], [5.33, 0.312, 6.253], [5.189, 3.97, 2.36], [6.807, 8.392, 8.638], [10.482, 1.094, 4.598], [5.501, 9.728, 2.449]], "Te": [[3.24, 5.82, 11.014], [9.067, 7.689, 9.693], [4.04, 3.94, 7.439], [8.727, 1.326, 1.399], [0.183, 5.666, 8.811], [2.908, 5.33, 3.75], [9.47, 6.803, 5.628], [0.33, 4.09, 5.835], [2.792, 9.26, 4.327], [3.052, 2.476, 0.945], [10.88, 9.328, 2.192], [0.674, 1.091, 3.765], [8.521, 4.21, 9.171], [6.032, 3.914, 4.038], [2.117, 1.716, 8.989], [6.273, 9.811, 7.437], [8.902, 11.195, 4.253], [7.421, 10.044, 0.745], [5.306, 6.869, 8.56], [3.184, 9.789, 8.407]], "W": [[6.177, 3.878, 0.46], [11.054, 4.454, 0.335], [1.735, 8.385, 0.669], [9.871, 1.53, 6.594], [4.266, 10.28, 1.241], [10.678, 9.376, 7.418], [8.168, 0.346, 9.552], [6.315, 8.539, 4.085], [3.726, 0.665, 5.648], [8.452, 6.153, 2.175]]}}, "structure_relaxed_by_dft": {"cubic_cell_side_angstrom": 11.588, "positions_angstrom": {"O": [[3.761, 5.638, 7.989], [6.983, 0.398, 1.01], [7.342, 2.79, 1.597], [8.968, 1.164, 10.952], [3.47, 3.158, 9.091], [3.951, 1.886, 4.646], [10.654, 11.169, 7.072], [3.459, 1.417, 7.3], [0.142, 9.293, 0.836], [8.929, 3.002, 6.092], [6.88, 7.766, 5.386], [3.698, 0.33, 1.342], [9.798, 5.26, 1.675], [10.222, 9.482, 9.33], [5.105, 5.177, 11.388], [1.359, 7.74, 10.484], [9.682, 8.796, 5.841], [3.191, 10.871, 4.176], [8.131, 1.013, 3.353], [4.629, 7.223, 9.948], [10.158, 4.884, 8.179], [11.074, 6.438, 5.872], [4.688, 4.892, 4.771], [6.639, 7.418, 2.723], [1.122, 3.009, 4.42], [1.091, 4.561, 7.452], [4.533, 8.783, 4.718], [5.806, 3.792, 7.409], [7.326, 10.049, 4.028], [2.164, 1.831, 10.949], [7.955, 10.314, 10.625], [3.161, 6.924, 0.737], [2.785, 9.499, 11.582], [0.551, 4.699, 10.143], [4.671, 8.214, 7.395], [2.918, 11.475, 9.447], [1.854, 5.377, 5.148], [8.764, 7.67, 1.214], [3.386, 6.955, 3.558], [0.426, 10.26, 3.598], [9.126, 10.833, 1.547], [0.607, 8.873, 7.443], [7.066, 3.525, 10.582], [9.599, 4.102, 10.845], [5.2, 10.464, 8.615], [0.829, 7.702, 2.681], [10.441, 6.624, 10.295], [7.967, 10.655, 8.122], [7.479, 5.079, 3.741], [9.586, 7.603, 7.957], [0.177, 3.487, 0.995], [0.56, 6.255, 0.755], [7.914, 5.958, 9.498], [5.407, 10.109, 11.491], [4.821, 2.546, 0.236], [6.555, 1.05, 9.568], [1.572, 0.606, 5.668], [7.237, 5.357, 1.08], [8.432, 0.306, 5.858], [2.768, 4.339, 0.574], [2.807, 9.152, 2.28], [9.263, 7.0, 3.789], [3.025, 10.349, 6.794], [11.398, 2.364, 6.834], [9.132, 1.425, 8.344], [5.363, 11.491, 5.932], [5.211, 4.051, 2.368], [6.97, 8.278, 8.582], [10.572, 1.108, 4.694], [5.306, 9.783, 2.458]], "Te": [[3.406, 5.731, 10.844], [8.952, 7.742, 9.773], [3.997, 3.83, 7.27], [8.7, 1.284, 1.422], [0.116, 5.883, 8.718], [3.047, 5.18, 3.664], [9.263, 6.889, 5.759], [0.271, 4.328, 5.741], [2.645, 9.0, 4.182], [3.008, 2.486, 0.887], [11.045, 8.991, 2.628], [0.828, 1.129, 4.09], [8.594, 4.213, 9.238], [6.137, 3.801, 3.993], [2.285, 1.613, 8.929], [6.443, 9.69, 7.38], [8.956, 11.163, 4.236], [7.36, 10.12, 0.816], [5.425, 6.72, 8.306], [3.376, 9.791, 8.513]], "W": [[6.213, 3.81, 0.515], [11.101, 4.879, 0.242], [1.609, 8.076, 0.575], [9.796, 1.597, 6.601], [4.105, 10.231, 1.151], [10.574, 9.443, 7.527], [8.09, 0.343, 9.553], [6.198, 8.6, 3.988], [3.719, 0.443, 5.641], [8.359, 6.287, 2.22]]}}, "run_times": ["melt and quench on the learned potential PET-MAD-S 1.6 (with VASP's single points, to correct its pressure), 6 runs (100 to 103 atoms): 9,559 to 16,918 s each on 4 vCPUs (AMD EPYC).", "r²SCAN+rVV10 relaxation in VASP, 6 runs (100 to 103 atoms): 593 to 2,035 s each on 16 vCPUs (AMD EPYC, Intel Xeon).", "r²SCAN response to a field in VASP, 4 runs (100 atoms): 1,675 to 4,280 s each on 16 vCPUs (AMD EPYC, Intel Xeon).", "r²SCAN+rVV10 force constants in VASP, 4 runs (100 atoms): 651 to 1,000 s each on 16 vCPUs (AMD EPYC, Intel Xeon).", "r²SCAN+rVV10 elastic constants in VASP, 6 runs (100 to 103 atoms): 1,123 to 1,516 s each on 16 vCPUs (AMD EPYC).", "HSE06 levels in VASP, 4 runs (100 atoms): 287 to 549 s each on 16 vCPUs (AMD EPYC).", "r²SCAN optical spectrum in VASP, 4 runs (100 atoms): 862 to 1,295 s each on 16 vCPUs (AMD EPYC)."]}